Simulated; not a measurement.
{"material": "amorphous Zn₀.₉Y₀.₁O₀.₆₄N₀.₂₇ on GaN", "family": "amorphous insulators on GaN and silicon carbide", "design": {"channel": "GaN", "host": "Zn", "guest": "Y", "share": 0.1, "nitrogen": 0.3}, "what": "one cell of amorphous Zn₀.₉Y₀.₁O₀.₆₄N₀.₂₇", "formula": "Y7Zn63N19O45", "method": "Quenched from the melt with the learned potential PET-MAD, which also gave the vibrations, and relaxed with its cell in r²SCAN (our DFT code). The gap with vibrations is from one snapshot, so its difference from the gap at rest is noisy. A gap is at Γ. It passes over one filled level for every 20 anions, and up to as many empty ones that are spread over fewer than ten atoms. The optical permittivity is from r²SCAN in VASP.", "check_against_measurements": {"summary": "Barriers for holes were compared with 18 photoemission values from three groups, mostly of simple oxides on GaN. A change of insulator within one group's values was 0.63 eV off, against 1.03 eV for predicting no change, but among the metal oxides alone it was hardly better than predicting no change. Barriers for electrons failed the same check (1.6 eV off, no better than no change), and oxynitrides, the interface's own dipole and the other properties are unchecked.", "properties": {"barrier for holes": {"bar": "missed, with an error in a change of 0.63 eV, where 0.5 was allowed and predicting no change gives 1.03", "least_change_taken_as_resolved": "0.65 eV"}}, "failed": {"barrier for electrons": "an error in a change of 1.63 eV, against a bar of 0.50 and 1.60 for predicting no change"}}, "known_limit": "Against 12 measured cases on GaN and SiC, ten of this method's conduction edges were within about 0.8 eV, as often high as low. MgO's was about 3 eV too low, and that of an oxide of Al and Ti 1.5 eV too high. So a change in the barrier for electrons between insulators was no better than predicting none.", "caveats": ["By our own rule, a cell is partly crystallised if its cations' strongest Bragg peak is over half a perfect crystal's. Glassy ones have 0.15 to 0.4 of it, and some lie between.", "The hybrid's gaps of these glasses can miss those of real films by about 2 eV either way. Silica's is 9.9 eV against a measured 8.9 (Afanas'ev and Stesmans, 2000), and MgO's barriers on GaN are 2.3 eV for holes and 0.1 for electrons, against a measured 1.2 and 2.8 (Supardan and colleagues, 2019)."], "quench_ps": 14.4, "partly_crystallised": false, "density_g_cm3": 5.107, "optical_permittivity_zz": 4.919, "gap_ev": {"r2scan": 1.054, "hse06": 1.992, "dielectric_dependent_pbe0": 2.334, "dielectric_dependent_pbe0_with_vibrations": 2.332}, "cations": {"Y": {"anions_around": 5.857, "median_bond_angstrom": 2.287}, "Zn": {"anions_around": 3.492, "median_bond_angstrom": 1.968}}, "largest_force_left_ev_angstrom": 0.05, "structure_from_learned_potential": {"lattice_angstrom": [[12.342, 0.0, 0.0], [0.0, 12.342, 0.0], [0.0, 0.0, 12.342]], "sites_fractional": [["Zn", 0.7298, 0.2144, 0.6571], ["Zn", 0.3646, 0.771, 0.7967], ["N", 0.1988, 0.5302, 0.1444], ["O", 0.0624, 0.1296, 0.4429], ["O", 0.9353, 0.3554, 0.5608], ["O", 0.0836, 0.5793, 0.6361], ["Zn", 0.8561, 0.4263, 0.6807], ["Zn", 0.075, 0.5908, 0.0627], ["Zn", 0.8819, 0.102, 0.0007], ["O", 0.6265, 0.1896, 0.5424], ["O", 0.9564, 0.9312, 0.4789], ["Zn", 0.1314, 0.1545, 0.5893], ["O", 0.3195, 0.3079, 0.1469], ["Zn", 0.5255, 0.6507, 0.6575], ["Zn", 0.0967, 0.9782, 0.4151], ["O", 0.166, 0.9428, 0.5607], ["Zn", 0.1792, 0.7813, 0.4028], ["N", 0.7419, 0.3319, 0.7486], ["Zn", 0.1589, 0.5617, 0.2935], ["N", 0.4928, 0.6876, 0.804], ["O", 0.0074, 0.0858, 0.6569], ["O", 0.4114, 0.0735, 0.5327], ["O", 0.2161, 0.7246, 0.7738], ["Zn", 0.5825, 0.2574, 0.4129], ["O", 0.8461, 0.159, 0.1378], ["Zn", 0.0577, 0.3286, 0.8726], ["N", 0.7066, 0.839, 0.7628], ["Zn", 0.4164, 0.7567, 0.4573], ["Zn", 0.9126, 0.8041, 0.1231], ["O", 0.2881, 0.478, 0.6308], ["O", 0.3482, 0.2155, 0.9397], ["Zn", 0.6776, 0.2071, 0.0966], ["Y", 0.554, 0.5147, 0.4491], ["O", 0.4893, 0.9086, 0.932], ["N", 0.9826, 0.8281, 0.7537], ["Zn", 0.1633, 0.7924, 0.185], ["Zn", 0.2387, 0.8145, 0.6362], ["Zn", 0.5041, 0.1586, 0.6369], ["Zn", 0.4997, 0.0825, 0.235], ["N", 0.6285, 0.7799, 0.1576], ["Zn", 0.8256, 0.5285, 0.1392], ["Zn", 0.3594, 0.1839, 0.4326], ["Zn", 0.6806, 0.9494, 0.6521], ["Zn", 0.6355, 0.4227, 0.0152], ["Zn", 0.2971, 0.2455, 0.785], ["Zn", 0.1852, 0.3812, 0.1833], ["Zn", 0.2899, 0.4047, 0.4759], ["Zn", 0.2974, 0.0147, 0.6147], ["O", 0.9659, 0.2367, 0.9518], ["Zn", 0.7015, 0.6913, 0.2759], ["O", 0.0663, 0.3037, 0.2404], ["Zn", 0.0194, 0.9207, 0.6329], ["Zn", 0.7138, 0.7115, 0.0462], ["Y", 0.1881, 0.5449, 0.786], ["Zn", 0.3276, 0.9328, 0.2492], ["Y", 0.9276, 0.3167, 0.1143], ["N", 0.4711, 0.194, 0.3309], ["O", 0.0619, 0.614, 0.8966], ["O", 0.8234, 0.4015, 0.2339], ["Zn", 0.4152, 0.4032, 0.6657], ["O", 0.9435, 0.4213, 0.8205], ["O", 0.7944, 0.0755, 0.6269], ["O", 0.2326, 0.2548, 0.4815], ["Zn", 0.2963, 0.6353, 0.073], ["N", 0.8305, 0.0246, 0.8829], ["Zn", 0.7129, 0.0729, 0.4677], ["Zn", 0.5021, 0.2469, 0.8792], ["Zn", 0.8291, 0.624, 0.5225], ["Y", 0.3358, 0.3911, 0.984], ["O", 0.2032, 0.37, 0.8534], ["O", 0.1621, 0.4882, 0.4291], ["Zn", 0.4778, 0.776, 0.1662], ["Zn", 0.2306, 0.0102, 0.8205], ["O", 0.6325, 0.0524, 0.1583], ["Zn", 0.7539, 0.7092, 0.7113], ["O", 0.0607, 0.7573, 0.0755], ["Zn", 0.706, 0.913, 0.1846], ["N", 0.5432, 0.6891, 0.5105], ["Zn", 0.6649, 0.4238, 0.2499], ["Zn", 0.8554, 0.0669, 0.262], ["O", 0.4173, 0.4202, 0.3882], ["N", 0.3362, 0.9162, 0.7345], ["O", 0.5926, 0.1512, 0.9628], ["O", 0.5471, 0.4865, 0.6397], ["Zn", 0.9198, 0.0891, 0.5151], ["Zn", 0.8975, 0.0726, 0.7558], ["Y", 0.0952, 0.7927, 0.8943], ["Zn", 0.8639, 0.8608, 0.3757], ["O", 0.2222, 0.128, 0.7182], ["O", 0.826, 0.1552, 0.391], ["O", 0.8513, 0.6695, 0.1939], ["Zn", 0.1222, 0.248, 0.3681], ["Zn", 0.4746, 0.5592, 0.8786], ["Zn", 0.6594, 0.7879, 0.476], ["O", 0.9135, 0.5253, 0.4228], ["Y", 0.8481, 0.3499, 0.4062], ["O", 0.5798, 0.3359, 0.1542], ["Zn", 0.219, 0.5958, 0.5451], ["N", 0.3262, 0.7771, 0.13], ["O", 0.763, 0.3254, 0.0191], ["Zn", 0.981, 0.6862, 0.6882], ["Zn", 0.3371, 0.16, 0.0837], ["O", 0.6759, 0.3797, 0.416], ["N", 0.7917, 0.7256, 0.4113], ["N", 0.3872, 0.0238, 0.1301], ["O", 0.3142, 0.5624, 0.9323], ["Zn", 0.8253, 0.3086, 0.8776], ["N", 0.2734, 0.7319, 0.5082], ["Zn", 0.8457, 0.8655, 0.8455], ["O", 0.5863, 0.0568, 0.7423], ["Zn", 0.5313, 0.0185, 0.0351], ["Zn", 0.3345, 0.9025, 0.0245], ["N", 0.8425, 0.5941, 0.6769], ["N", 0.5146, 0.4149, 0.9134], ["Zn", 0.6863, 0.0745, 0.8638], ["Zn", 0.4654, 0.9765, 0.7847], ["Zn", 0.5843, 0.8053, 0.85], ["N", 0.858, 0.9165, 0.2271], ["O", 0.0831, 0.6989, 0.3095], ["O", 0.9547, 0.4878, 0.0513], ["O", 0.4321, 0.8763, 0.35], ["O", 0.202, 0.9298, 0.9437], ["O", 0.7299, 0.557, 0.0101], ["O", 0.6158, 0.5625, 0.2919], ["N", 0.4453, 0.2676, 0.7293], ["Zn", 0.9296, 0.652, 0.3296], ["Zn", 0.6028, 0.3982, 0.7653], ["O", 0.18, 0.907, 0.3012], ["Zn", 0.0287, 0.4772, 0.5247], ["Zn", 0.4444, 0.3291, 0.2492], ["Y", 0.8873, 0.5678, 0.9043], ["N", 0.6439, 0.9401, 0.4975], ["Zn", 0.5004, 0.9685, 0.4546], ["O", 0.8499, 0.7543, 0.9691]]}, "structure_after_r2scan": {"lattice_angstrom": [[12.368, 0.084, 0.136], [0.084, 12.509, -0.15], [0.136, -0.15, 12.039]], "sites_fractional": [["Zn", 0.7256, 0.2178, 0.656], ["Zn", 0.3635, 0.7708, 0.8077], ["N", 0.2006, 0.5298, 0.1401], ["O", 0.0658, 0.1312, 0.4439], ["O", 0.947, 0.3523, 0.552], ["O", 0.0864, 0.5777, 0.6315], ["Zn", 0.8627, 0.4244, 0.6753], ["Zn", 0.0749, 0.588, 0.0599], ["Zn", 0.8777, 0.1021, 0.0008], ["O", 0.6235, 0.1871, 0.5416], ["O", 0.9524, 0.938, 0.4751], ["Zn", 0.1309, 0.1596, 0.5942], ["O", 0.312, 0.3117, 0.1579], ["Zn", 0.5255, 0.6549, 0.6665], ["Zn", 0.0898, 0.9831, 0.4066], ["O", 0.1649, 0.9249, 0.5491], ["Zn", 0.181, 0.7953, 0.4123], ["N", 0.7443, 0.3388, 0.7443], ["Zn", 0.1626, 0.5744, 0.2933], ["N", 0.4942, 0.6906, 0.819], ["O", 0.0092, 0.084, 0.6574], ["O", 0.4073, 0.0663, 0.5325], ["O", 0.2192, 0.7193, 0.7767], ["Zn", 0.5812, 0.2635, 0.4159], ["O", 0.85, 0.1623, 0.1416], ["Zn", 0.06, 0.3235, 0.8661], ["N", 0.7052, 0.8407, 0.761], ["Zn", 0.4221, 0.7561, 0.4548], ["Zn", 0.9095, 0.8024, 0.1211], ["O", 0.29, 0.4769, 0.6299], ["O", 0.348, 0.2203, 0.9458], ["Zn", 0.6755, 0.2074, 0.0965], ["Y", 0.5564, 0.5181, 0.4535], ["O", 0.4841, 0.9148, 0.9317], ["N", 0.9839, 0.8273, 0.7504], ["Zn", 0.1607, 0.7941, 0.1857], ["Zn", 0.2452, 0.8027, 0.637], ["Zn", 0.5, 0.1538, 0.6366], ["Zn", 0.4975, 0.083, 0.2393], ["N", 0.6281, 0.779, 0.1584], ["Zn", 0.8291, 0.5287, 0.1388], ["Zn", 0.3575, 0.1823, 0.4403], ["Zn", 0.6841, 0.9495, 0.6481], ["Zn", 0.6381, 0.42, 0.0139], ["Zn", 0.2969, 0.2409, 0.7872], ["Zn", 0.1774, 0.389, 0.1973], ["Zn", 0.2929, 0.4012, 0.4755], ["Zn", 0.2897, 0.0027, 0.6067], ["O", 0.9653, 0.2315, 0.9417], ["Zn", 0.7039, 0.6919, 0.2771], ["O", 0.0568, 0.3105, 0.2486], ["Zn", 0.0179, 0.9179, 0.6276], ["Zn", 0.7144, 0.7064, 0.0438], ["Y", 0.1891, 0.5411, 0.7847], ["Zn", 0.3289, 0.9328, 0.2488], ["Y", 0.9288, 0.3163, 0.1097], ["N", 0.4695, 0.1981, 0.3356], ["O", 0.0592, 0.6148, 0.8925], ["O", 0.823, 0.4032, 0.231], ["Zn", 0.4186, 0.403, 0.6665], ["O", 0.949, 0.417, 0.8145], ["O", 0.7929, 0.0783, 0.6302], ["O", 0.2297, 0.2572, 0.4881], ["Zn", 0.2961, 0.6388, 0.0706], ["N", 0.826, 0.0206, 0.8845], ["Zn", 0.7147, 0.0743, 0.4653], ["Zn", 0.5008, 0.2514, 0.8792], ["Zn", 0.8323, 0.621, 0.5247], ["Y", 0.3294, 0.3941, 0.9912], ["O", 0.2034, 0.3688, 0.8545], ["O", 0.1679, 0.4827, 0.4197], ["Zn", 0.4773, 0.7776, 0.1666], ["Zn", 0.2276, 0.0058, 0.8208], ["O", 0.6316, 0.0548, 0.1558], ["Zn", 0.7526, 0.708, 0.7129], ["O", 0.0596, 0.7545, 0.0766], ["Zn", 0.7006, 0.9141, 0.1818], ["N", 0.546, 0.6913, 0.5166], ["Zn", 0.6662, 0.4238, 0.2503], ["Zn", 0.854, 0.065, 0.2601], ["O", 0.4233, 0.4234, 0.3918], ["N", 0.3328, 0.9092, 0.7318], ["O", 0.5905, 0.1548, 0.9603], ["O", 0.5461, 0.4908, 0.646], ["Zn", 0.9199, 0.0954, 0.517], ["Zn", 0.8977, 0.0722, 0.7586], ["Y", 0.0929, 0.7916, 0.8941], ["Zn", 0.8561, 0.863, 0.3783], ["O", 0.2222, 0.1227, 0.7197], ["O", 0.8282, 0.1588, 0.3931], ["O", 0.8527, 0.6691, 0.1925], ["Zn", 0.1157, 0.2553, 0.3766], ["Zn", 0.4754, 0.5596, 0.8856], ["Zn", 0.6616, 0.7857, 0.4812], ["O", 0.9164, 0.5248, 0.4193], ["Y", 0.8512, 0.3491, 0.4011], ["O", 0.5802, 0.3345, 0.1577], ["Zn", 0.2227, 0.5919, 0.5398], ["N", 0.3264, 0.7793, 0.1285], ["O", 0.7629, 0.3203, 0.0171], ["Zn", 0.9838, 0.6851, 0.6852], ["Zn", 0.3321, 0.1645, 0.0918], ["O", 0.6778, 0.3805, 0.4194], ["N", 0.7962, 0.7244, 0.415], ["N", 0.3837, 0.0283, 0.1323], ["O", 0.3129, 0.5597, 0.9284], ["Zn", 0.83, 0.3065, 0.8711], ["N", 0.2792, 0.723, 0.5009], ["Zn", 0.8453, 0.8641, 0.8425], ["O", 0.5807, 0.0521, 0.7388], ["Zn", 0.525, 0.0292, 0.032], ["Zn", 0.3342, 0.9049, 0.0233], ["N", 0.8456, 0.5925, 0.6836], ["N", 0.513, 0.4161, 0.9179], ["Zn", 0.6823, 0.0693, 0.8592], ["Zn", 0.4612, 0.9719, 0.7779], ["Zn", 0.5857, 0.809, 0.8576], ["N", 0.8516, 0.9158, 0.226], ["O", 0.0843, 0.7062, 0.3181], ["O", 0.9585, 0.4836, 0.048], ["O", 0.4339, 0.8737, 0.3477], ["O", 0.1982, 0.9272, 0.9463], ["O", 0.7326, 0.5526, 0.0072], ["O", 0.6208, 0.5641, 0.2933], ["N", 0.442, 0.2682, 0.728], ["Zn", 0.9323, 0.6562, 0.3311], ["Zn", 0.6058, 0.4052, 0.7696], ["O", 0.1806, 0.9094, 0.2981], ["Zn", 0.0335, 0.4765, 0.5166], ["Zn", 0.4428, 0.3298, 0.2522], ["Y", 0.8881, 0.5654, 0.8972], ["N", 0.6513, 0.9398, 0.488], ["Zn", 0.5062, 0.967, 0.451], ["O", 0.8491, 0.7505, 0.9636]]}, "run_times": ["r²SCAN and HSE06 on the channel's crystal in our DFT code (4 atoms): 11 s on 16 vCPUs (Intel Xeon).", "melt, quench and vibrations of the glass with PET-MAD, 6 runs (134 atoms): 2,686 to 6,058 s each on 4 vCPUs (AMD EPYC).", "r²SCAN relaxation of the glass in our DFT code, 6 runs (134 atoms): 223 to 582 s each on 16 vCPUs (Intel Xeon).", "levels of the glass in our DFT code, once with HSE06 and twice with dielectric-dependent PBE0, 6 runs (134 atoms): 601 to 1,921 s each on 16 vCPUs (AMD EPYC, Intel Xeon).", "melt and quench of the insulator on the channel with PET-MAD, 10 runs (327 atoms): 1,466 to 2,146 s each on 16 vCPUs (AMD EPYC).", "r²SCAN relaxation of the stack in our DFT code, 10 runs (417 atoms): 477 to 1,390 s each on 16 vCPUs (AMD EPYC, Intel Xeon)."]}